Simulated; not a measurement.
{"formula": "VFeNiRu", "space_group": "Pmmm", "property": "optical response and colour of a metal", "method": {"name": "r²SCAN", "program": "dft", "known_error": "In our tests on 21 metals, its reflectance near 633 nm missed the measured one by 4 percentage points in the median, but by 19 to 28 in copper, TiN and AuAl₂, and in an earlier test by 38 in VN."}, "notes": ["The spectrum is that of independent particles, without local fields or spin–orbit coupling. The free electrons' damping isn't calculated, but taken as 0.1 eV. The transitions between bands are smeared by 0.1 eV, and their lifetimes, which would smooth peaks and dips, are left out.", "A reflectance is a flat surface's at normal incidence, and the colour is that of its mirror reflection in daylight. They and ε are means over polarisations. The film is free-standing and has that mean ε, and the sunlight is AM1.5G. The sphere is far smaller than the wavelength, and a value for a range is a mean over photon energy.", "These are the figures of the magnetic order that is given, and can change much with that order. The plasma energy and colour can be far off if the moments are false.", "The lowest plasmon is taken as the first energy at which ε₁ rises through zero with an ε₂ under 2, or under 5 if that zero is sharp. The strongest peak of energy loss can lie far higher. Over 8 eV ε₁ often grazes zero, so the plasmon can be many eV wide, and another zero could have counted. Its energy hasn't been tested against measurement.", "The remaining notes are on the crystal's structure and ground state.", "r²SCAN puts the magnetic metals Cr, Fe and Co too low in energy beside many of their compounds, so one that has been made can seem unstable, most of all where that element is among its competing phases.", "r²SCAN can give a metal moments that are too large, or that the real one lacks, and can choose the wrong order."], "values": {"unscreened_plasma_energy_of_free_electrons_eV": 4.95, "least_unscreened_plasma_energy_over_polarisations_eV": 4.68, "polarisation_of_plasmon_and_onset": "along c", "lowest_plasmon_eV": 10.31, "interband_onset_eV": null, "reflectance_percent": {"450 nm": 66, "550 nm": 67, "633 nm": 65, "650 nm": 65}, "permittivity_at_633_nm": {"ε1": 4.7, "ε2": 48}, "interband_ε2": {"0.5 eV": 55, "0.75 eV": 41, "1 eV": 35, "1.25 eV": 33, "1.5 eV": 41, "2 eV": 47, "3 eV": 24, "5 eV": 7.1}, "colour_CIELAB": {"L*": 85, "a*": -1, "b*": 0, "C*": 1}, "sunlight_absorbed_by_an_opaque_piece_percent": 35, "daylight_through_a_10_nm_film_percent": 8, "width_of_hyperbolic_range_eV": 0.0, "absorption_of_a_small_sphere_in_water_um2_per_um3": {"400 to 700 nm": 7.7, "700 to 1350 nm": 3.0}, "mean_interband_ε2_from_800_to_2500_nm": 39}, "structure": {"cell": {"a": 3.534, "b": 3.629, "c": 3.83}, "sites": [["V", "1a", 0, 0, 0], ["Fe", "1g", 0, 0.5, 0.5], ["Ni", "1d", 0.5, 0, 0.5], ["Ru", "1f", 0.5, 0.5, 0]], "relaxed_in": "r²SCAN", "starting_structure": "a calculated one from the Alexandria database"}, "ground_state": {"method": "r²SCAN", "program": "dft", "energy_above_hull_meV_per_atom": 54, "magnetic_order": "ferrimagnetic"}, "notes_on_the_results": {"notes": ["The free electrons' plasma energy is 4.95 eV (4.7 along a, 4.7 along b and 5.4 along c). The plasmon is given for light polarised along c, where the crystal conducts best. That polarisation's ε₁ first rises through zero at 1.02 eV, but with an ε₂ of 32 that is too damped to count as a plasmon. The lowest zero that is sharp, or has little loss, is the plasmon at 10.31 eV.", "Up to 8 eV, the mean ε₂ of the transitions between bands has a local peak of 48 at 1.9 eV. For light polarised along c, the ε₂ of the transitions between bands is already over 1 at 0.3 eV, the lowest energy that is looked at, so no onset is given. A clear window, in which it stays under 1 just above the plasmon, is looked for only where the plasmon lies under 5 eV.", "At 633 nm, depending on the polarisation, it reflects 66% along a, 67% along b and 63% along c, a contrast of 4 points.", "The absorption of a small sphere of it in water has no strong, clear peak between 0.5 and 5 eV, but rises to 61 μm² per μm³ by 5 eV. The sphere's plasmon needs ε₁ near −3.5 and a small ε₂.", "From 0.72 eV to 1.01 eV, ε₁ is negative for one polarisation and positive for another, and that is the widest of several such stretches. But to count as hyperbolic it has to be larger in size than ε₂ in both, and no such range is 0.05 eV wide. Within that stretch it comes nearest at 0.91 eV, where ε is 9.2 + 41i along a, 1.6 + 47i along b and −7.6 + 35i along c."]}, "run_times": {"this_property": ["r²SCAN single point with independent-particle optics (4 atoms, 4,056 k-points, 37 empty bands, k·p interpolation between the k-points, spin-polarised): 3.9 min on 16 vCPUs (AMD EPYC)."]}}